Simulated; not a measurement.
{"material": "amorphous Si₀.₆Sc₀.₄O₁.₈ on Ge", "family": "amorphous insulators on silicon, germanium and other cubic channels", "design": {"channel": "Ge", "host": "Si", "guest": "Sc", "share": 0.4, "nitrogen": 0}, "what": "one periodic stack of amorphous Si₀.₆Sc₀.₄O₁.₈ and Ge(001), with two interfaces", "formula": "Sc20Ge88O106Si30", "method": "A stack is periodic, with two abrupt interfaces on Ge(001), and has no native oxide, interlayer, hydrogen or fixed charge. The insulator has just enough extra anions to take the electrons of the faces' cut bonds. The insulator was melted and quenched between the faces by the learned potential PET-MAD, with every mass set to 25 u, under restraints that keep the channel whole, its back bonds free of anions, the anions apart and the film unpolarised. Then r²SCAN relaxed it for up to about eight steps at one k-point, with the channel's inner planes held, and lined up the two sides by the potentials at their atoms. The insulator's edges are medians over 6 cells of the glass alone, which PET-MAD quenched and r²SCAN relaxed. They are from PBE0 with 1/ε∞ of exact exchange, in one snapshot of PET-MAD's zero-point and 300 K vibrations. The channel's edges are HSE06's at r²SCAN's lattice, with the valence edge raised as spin–orbit coupling raises r²SCAN's. The code is our DFT code, but for the channel's lattice and spin–orbit shift and the glass's ε∞, which are VASP's.", "check_against_measurements": {"summary": "This method failed its check, against internal photoemission from one group on 12 channels and photoemission from seven groups on silicon. Between channels, a change in the insulator's conduction edge over the channel's valence edge was 0.68 eV off (root mean square), where 0.5 was allowed and predicting no change gives 0.70. A change of insulator was 0.69 eV off for electrons, against 0.64, and 0.87 for holes, against 0.92. Without silica, both were about twice as far off as predicting no change. Against internal photoemission, the conduction edges of insulators other than silica lay 0.5 eV too low on silicon, on average, and 0.5 eV too high on germanium. Barriers for holes were 0.7 eV too high on average, and Al₂O₃'s and HfO₂'s on silicon 0.9 to 2.3 eV too high. Nine of the alloy channels weren't compared, SiGe among them. The channel's gap, which the barrier for electrons subtracts, is unchecked, as are the density, the permittivity and the bonds.", "properties": {}}, "caveats": ["The potential feels no long-range field, and it sets where the ions near the interface end up, and so the interface's dipole. Melting eight pairs again in r²SCAN moved their mean barriers by up to 0.7 eV, and the standard errors leave that out.", "A stack has a gap if r²SCAN gives it over 0.3 eV at its one k-point. The others are averaged in, and the mean is unsound if they are the majority.", "By our own rule, a cell is partly crystallised if its cations' strongest Bragg peak is over half a perfect crystal's. Glassy ones have 0.15 to 0.4 of it, and some lie between.", "The hybrid's gaps of these glasses can miss those of real films by about 2 eV either way. Silica's is 9.9 eV against a measured 8.9 (Afanas'ev and Stesmans, 2000)."], "this_stack": {"electron_barrier_ev": 5.107, "hole_barrier_ev": 2.129, "r2scan_gap_at_one_k_point_ev": 0.114}, "mean_of_all_stacks": {"electron_barrier_ev": 3.606, "hole_barrier_ev": 3.629, "percent_with_a_gap": 90.0}, "partly_crystallised": false, "strongest_bragg_peak_of_the_cations": 0.172, "mean_atom_of_the_channel_faces": {"bonds_to_insulator_anions": 1.938, "bonds_to_insulator_cations": 0.062, "bonds_along_the_face": 0.0, "share_with_under_four_bonds": 0.125}, "largest_force_left_ev_angstrom": 0.047, "quench_ps": 14.1, "structure_from_learned_potential": {"lattice_angstrom": [[11.361, 0.0, 0.0], [0.0, 11.361, 0.0], [0.0, 0.0, 33.142]], "sites_fractional": [["Ge", 0.0433, 0.0361, 0.4401], ["Ge", 0.2463, 0.2462, 0.4239], ["Ge", 0.0048, 0.4749, 0.4292], ["Ge", 0.2746, 0.7491, 0.4308], ["Ge", 0.5045, 0.9744, 0.4297], ["Ge", 0.7804, 0.2821, 0.4373], ["Ge", 0.4591, 0.4536, 0.4232], ["Ge", 0.7724, 0.7481, 0.435], ["Ge", 0.1227, 0.3667, 0.3808], ["Ge", 0.3856, 0.1192, 0.3885], ["Ge", 0.1279, 0.8771, 0.3934], ["Ge", 0.3717, 0.6147, 0.3827], ["Ge", 0.6317, 0.3651, 0.3881], ["Ge", 0.8835, 0.1285, 0.3943], ["Ge", 0.6464, 0.8713, 0.3869], ["Ge", 0.8809, 0.6136, 0.3897], ["Ge", 0.994, 0.2425, 0.3429], ["Ge", 0.2512, 0.9971, 0.3458], ["Ge", 0.0011, 0.7505, 0.3473], ["Ge", 0.2455, 0.4972, 0.3409], ["Ge", 0.5039, 0.2468, 0.344], ["Ge", 0.7598, 0.0065, 0.3457], ["Ge", 0.5061, 0.7489, 0.3444], ["Ge", 0.748, 0.5007, 0.3447], ["Ge", 0.125, 0.125, 0.2999], ["Ge", 0.375, 0.375, 0.2999], ["Ge", 0.125, 0.625, 0.2999], ["Ge", 0.375, 0.875, 0.2999], ["Ge", 0.625, 0.125, 0.2999], ["Ge", 0.875, 0.375, 0.2999], ["Ge", 0.625, 0.625, 0.2999], ["Ge", 0.875, 0.875, 0.2999], ["Ge", 0.0, 0.0, 0.2571], ["Ge", 0.25, 0.25, 0.2571], ["Ge", 0.0, 0.5, 0.2571], ["Ge", 0.25, 0.75, 0.2571], ["Ge", 0.5, 0.0, 0.2571], ["Ge", 0.75, 0.25, 0.2571], ["Ge", 0.5, 0.5, 0.2571], ["Ge", 0.75, 0.75, 0.2571], ["Ge", 0.125, 0.375, 0.2142], ["Ge", 0.375, 0.125, 0.2142], ["Ge", 0.125, 0.875, 0.2142], ["Ge", 0.375, 0.625, 0.2142], ["Ge", 0.625, 0.375, 0.2142], ["Ge", 0.875, 0.125, 0.2142], ["Ge", 0.625, 0.875, 0.2142], ["Ge", 0.875, 0.625, 0.2142], ["Ge", 0.0, 0.25, 0.1714], ["Ge", 0.25, 0.0, 0.1714], ["Ge", 0.0, 0.75, 0.1714], ["Ge", 0.25, 0.5, 0.1714], ["Ge", 0.5, 0.25, 0.1714], ["Ge", 0.75, 0.0, 0.1714], ["Ge", 0.5, 0.75, 0.1714], ["Ge", 0.75, 0.5, 0.1714], ["Ge", 0.125, 0.125, 0.1285], ["Ge", 0.375, 0.375, 0.1285], ["Ge", 0.125, 0.625, 0.1285], ["Ge", 0.375, 0.875, 0.1285], ["Ge", 0.625, 0.125, 0.1285], ["Ge", 0.875, 0.375, 0.1285], ["Ge", 0.625, 0.625, 0.1285], ["Ge", 0.875, 0.875, 0.1285], ["Ge", 0.0012, 0.0011, 0.0859], ["Ge", 0.2533, 0.2462, 0.0865], ["Ge", 0.0062, 0.498, 0.0852], ["Ge", 0.243, 0.7528, 0.0874], ["Ge", 0.5049, 0.0007, 0.0827], ["Ge", 0.7458, 0.255, 0.0844], ["Ge", 0.5036, 0.5006, 0.0885], ["Ge", 0.7491, 0.7505, 0.0853], ["Ge", 0.1351, 0.3716, 0.0437], ["Ge", 0.3767, 0.13, 0.0407], ["Ge", 0.1344, 0.8848, 0.0429], ["Ge", 0.3734, 0.6243, 0.0511], ["Ge", 0.6226, 0.3879, 0.042], ["Ge", 0.8763, 0.1298, 0.0452], ["Ge", 0.6279, 0.8713, 0.039], ["Ge", 0.8839, 0.6306, 0.0456], ["Ge", 0.0312, 0.2212, 0.0045], ["Ge", 0.2581, 0.0012, 0.9956], ["Ge", 0.9808, 0.7863, 0.0048], ["Ge", 0.2879, 0.4785, 0.0056], ["Ge", 0.4704, 0.2909, 0.0006], ["Ge", 0.7727, 0.9939, 0.0003], ["Ge", 0.4629, 0.7663, 0.0058], ["Ge", 0.7568, 0.5145, 0.0019], ["O", 0.415, 0.2505, 0.7548], ["O", 0.388, 0.861, 0.5405], ["O", 0.5467, 0.6507, 0.5293], ["O", 0.8818, 0.7861, 0.4703], ["Sc", 0.3066, 0.9688, 0.8098], ["Si", 0.9279, 0.385, 0.94], ["O", 0.8103, 0.9942, 0.858], ["O", 0.9812, 0.1228, 0.7437], ["O", 0.4615, 0.6651, 0.9662], ["O", 0.8146, 0.6879, 0.6999], ["O", 0.7764, 0.6712, 0.8279], ["O", 0.5967, 0.6391, 0.904], ["Si", 0.4614, 0.6677, 0.9164], ["O", 0.034, 0.0144, 0.9054], ["O", 0.7032, 0.636, 0.9749], ["O", 0.0844, 0.2883, 0.5984], ["O", 0.1778, 0.4941, 0.604], ["O", 0.8797, 0.417, 0.7747], ["Si", 0.2209, 0.5562, 0.6456], ["O", 0.6669, 0.2141, 0.5714], ["O", 0.8482, 0.4641, 0.6954], ["Sc", 0.2405, 0.2718, 0.8464], ["O", 0.0743, 0.0593, 0.6005], ["O", 0.0232, 0.5691, 0.7375], ["Si", 0.1719, 0.042, 0.9017], ["O", 0.5548, 0.003, 0.5785], ["Sc", 0.4813, 0.8016, 0.4932], ["O", 0.9067, 0.8419, 0.549], ["O", 0.256, 0.9954, 0.9418], ["O", 0.6412, 0.8796, 0.8145], ["Sc", 0.4063, 0.9605, 0.8967], ["Si", 0.563, 0.8158, 0.78], ["O", 0.1305, 0.4631, 0.7942], ["O", 0.2722, 0.6518, 0.8394], ["Si", 0.0758, 0.8388, 0.775], ["O", 0.4556, 0.7279, 0.6943], ["Si", 0.1804, 0.375, 0.5775], ["Si", 0.839, 0.0826, 0.7358], ["O", 0.6689, 0.0886, 0.6415], ["O", 0.1141, 0.6094, 0.6699], ["O", 0.8131, 0.4064, 0.969], ["O", 0.4706, 0.5776, 0.8131], ["Si", 0.2752, 0.8124, 0.6321], ["O", 0.6965, 0.2412, 0.9008], ["Sc", 0.3533, 0.8561, 0.7222], ["O", 0.5071, 0.4246, 0.5401], ["Si", 0.715, 0.6832, 0.9274], ["Sc", 0.8827, 0.9157, 0.9068], ["O", 0.8157, 0.017, 0.7789], ["O", 0.2681, 0.6251, 0.7629], ["O", 0.1583, 0.6373, 0.9043], ["Sc", 0.8271, 0.8592, 0.8169], ["Sc", 0.238, 0.747, 0.5407], ["O", 0.0955, 0.7845, 0.5107], ["Si", 0.7707, 0.5705, 0.6748], ["O", 0.2018, 0.5869, 0.9802], ["O", 0.9938, 0.9811, 0.4871], ["O", 0.3899, 0.8974, 0.9944], ["O", 0.6978, 0.2455, 0.4789], ["O", 0.3058, 0.6715, 0.6312], ["O", 0.5518, 0.2126, 0.9631], ["Sc", 0.7351, 0.2992, 0.7816], ["O", 0.1608, 0.4071, 0.5307], ["O", 0.9618, 0.7773, 0.6338], ["O", 0.6894, 0.8497, 0.6541], ["Si", 0.3455, 0.1881, 0.6018], ["Sc", 0.0011, 0.4015, 0.8263], ["O", 0.3993, 0.8513, 0.4379], ["O", 0.3756, 0.5616, 0.9029], ["O", 0.018, 0.4915, 0.9475], ["O", 0.6292, 0.695, 0.7667], ["O", 0.3354, 0.3678, 0.4498], ["O", 0.7435, 0.0743, 0.9551], ["Si", 0.9673, 0.8453, 0.5047], ["O", 0.419, 0.7885, 0.7914], ["O", 0.1153, 0.5354, 0.4594], ["O", 0.3199, 0.4811, 0.669], ["O", 0.7394, 0.8214, 0.9278], ["O", 0.8212, 0.6101, 0.9067], ["O", 0.3383, 0.0728, 0.5718], ["Sc", 0.254, 0.4947, 0.4936], ["O", 0.8163, 0.0039, 0.696], ["Si", 0.3118, 0.1524, 0.7543], ["Si", 0.7738, 0.3165, 0.8688], ["O", 0.2624, 0.1377, 0.8009], ["O", 0.7121, 0.4211, 0.8449], ["Si", 0.4671, 0.5502, 0.5583], ["Si", 0.1, 0.6076, 0.9462], ["O", 0.2405, 0.96, 0.8678], ["Sc", 0.6292, 0.7531, 0.7039], ["Sc", 0.9932, 0.7188, 0.6899], ["Sc", 0.6376, 0.5527, 0.8077], ["O", 0.827, 0.2327, 0.8327], ["O", 0.9028, 0.3737, 0.4525], ["O", 0.2135, 0.8706, 0.7697], ["O", 0.8945, 0.9046, 0.9833], ["Sc", 0.6221, 0.0455, 0.8393], ["O", 0.5049, 0.5714, 0.6035], ["O", 0.6511, 0.7006, 0.4669], ["O", 0.5532, 0.9551, 0.4794], ["O", 0.3928, 0.8857, 0.6184], ["O", 0.0717, 0.7055, 0.7946], ["O", 0.8431, 0.9567, 0.6152], ["O", 0.2497, 0.1691, 0.6374], ["Sc", 0.6535, 0.334, 0.5291], ["O", 0.2025, 0.4319, 0.8706], ["O", 0.5665, 0.0543, 0.9034], ["O", 0.0073, 0.8356, 0.733], ["O", 0.9708, 0.5517, 0.852], ["O", 0.5941, 0.1933, 0.8067], ["O", 0.033, 0.3425, 0.7214], ["O", 0.0391, 0.1735, 0.6686], ["O", 0.2385, 0.8554, 0.6764], ["O", 0.7891, 0.5984, 0.6275], ["Sc", 0.0103, 0.9071, 0.5958], ["Si", 0.492, 0.2939, 0.7939], ["O", 0.5015, 0.5287, 0.4671], ["Si", 0.1275, 0.5888, 0.773], ["O", 0.4267, 0.7963, 0.9017], ["O", 0.456, 0.9938, 0.84], ["O", 0.5852, 0.3967, 0.7772], ["Si", 0.109, 0.1716, 0.6258], ["O", 0.2228, 0.1726, 0.895], ["O", 0.2021, 0.1877, 0.726], ["O", 0.0246, 0.7242, 0.9587], ["Si", 0.755, 0.9799, 0.6521], ["Si", 0.3591, 0.6535, 0.8008], ["O", 0.8913, 0.3599, 0.8938], ["O", 0.3087, 0.3084, 0.5792], ["O", 0.9192, 0.7864, 0.8682], ["O", 0.3055, 0.6963, 0.4806], ["O", 0.3309, 0.5848, 0.5448], ["O", 0.3633, 0.022, 0.7463], ["O", 0.407, 0.3182, 0.8311], ["O", 0.1536, 0.1474, 0.4532], ["Si", 0.5981, 0.1276, 0.6011], ["Si", 0.4197, 0.9566, 0.5769], ["O", 0.0105, 0.9267, 0.8075], ["O", 0.9888, 0.2645, 0.956], ["O", 0.7161, 0.4904, 0.5042], ["Sc", 0.4607, 0.5785, 0.6608], ["Sc", 0.9543, 0.0981, 0.8185], ["Si", 0.9439, 0.4476, 0.7315], ["Si", 0.8764, 0.6482, 0.8625], ["Si", 0.2518, 0.5622, 0.8769], ["Sc", 0.8056, 0.7659, 0.6109], ["O", 0.6303, 0.5681, 0.6852], ["O", 0.5532, 0.8874, 0.7384], ["O", 0.0609, 0.2324, 0.8302], ["O", 0.7685, 0.2045, 0.7351], ["Si", 0.6375, 0.1462, 0.931], ["O", 0.1279, 0.1038, 0.0003], ["O", 0.4791, 0.1932, 0.6181], ["Si", 0.6161, 0.579, 0.4923], ["Si", 0.0664, 0.2066, 0.7148], ["O", 0.1824, 0.8241, 0.5939]]}, "structure_after_r2scan": {"lattice_angstrom": [[11.361, 0.0, 0.0], [0.0, 11.361, 0.0], [0.0, 0.0, 33.142]], "sites_fractional": [["Ge", 0.0467, 0.0475, 0.4356], ["Ge", 0.2495, 0.2554, 0.4202], ["Ge", 0.005, 0.4842, 0.4266], ["Ge", 0.2703, 0.7528, 0.4295], ["Ge", 0.4987, 0.9762, 0.4278], ["Ge", 0.7791, 0.2911, 0.4371], ["Ge", 0.4612, 0.4609, 0.4218], ["Ge", 0.769, 0.7572, 0.4336], ["Ge", 0.1213, 0.3734, 0.3785], ["Ge", 0.386, 0.1224, 0.3865], ["Ge", 0.1267, 0.8805, 0.3917], ["Ge", 0.3697, 0.6188, 0.3819], ["Ge", 0.631, 0.3689, 0.3868], ["Ge", 0.8811, 0.1349, 0.3931], ["Ge", 0.6432, 0.8753, 0.3856], ["Ge", 0.877, 0.6213, 0.3887], ["Ge", 0.994, 0.2442, 0.3423], ["Ge", 0.2517, 0.9981, 0.3452], ["Ge", 0.0007, 0.7529, 0.3464], ["Ge", 0.2476, 0.4996, 0.3399], ["Ge", 0.5052, 0.2486, 0.3431], ["Ge", 0.7599, 0.0084, 0.345], ["Ge", 0.5061, 0.7499, 0.3445], ["Ge", 0.7495, 0.5028, 0.3443], ["Ge", 0.125, 0.125, 0.2999], ["Ge", 0.375, 0.375, 0.2999], ["Ge", 0.125, 0.625, 0.2999], ["Ge", 0.375, 0.875, 0.2999], ["Ge", 0.625, 0.125, 0.2999], ["Ge", 0.875, 0.375, 0.2999], ["Ge", 0.625, 0.625, 0.2999], ["Ge", 0.875, 0.875, 0.2999], ["Ge", 0.0, 0.0, 0.2571], ["Ge", 0.25, 0.25, 0.2571], ["Ge", 0.0, 0.5, 0.2571], ["Ge", 0.25, 0.75, 0.2571], ["Ge", 0.5, 0.0, 0.2571], ["Ge", 0.75, 0.25, 0.2571], ["Ge", 0.5, 0.5, 0.2571], ["Ge", 0.75, 0.75, 0.2571], ["Ge", 0.125, 0.375, 0.2142], ["Ge", 0.375, 0.125, 0.2142], ["Ge", 0.125, 0.875, 0.2142], ["Ge", 0.375, 0.625, 0.2142], ["Ge", 0.625, 0.375, 0.2142], ["Ge", 0.875, 0.125, 0.2142], ["Ge", 0.625, 0.875, 0.2142], ["Ge", 0.875, 0.625, 0.2142], ["Ge", 0.0, 0.25, 0.1714], ["Ge", 0.25, 0.0, 0.1714], ["Ge", 0.0, 0.75, 0.1714], ["Ge", 0.25, 0.5, 0.1714], ["Ge", 0.5, 0.25, 0.1714], ["Ge", 0.75, 0.0, 0.1714], ["Ge", 0.5, 0.75, 0.1714], ["Ge", 0.75, 0.5, 0.1714], ["Ge", 0.125, 0.125, 0.1285], ["Ge", 0.375, 0.375, 0.1285], ["Ge", 0.125, 0.625, 0.1285], ["Ge", 0.375, 0.875, 0.1285], ["Ge", 0.625, 0.125, 0.1285], ["Ge", 0.875, 0.375, 0.1285], ["Ge", 0.625, 0.625, 0.1285], ["Ge", 0.875, 0.875, 0.1285], ["Ge", 0.998, 0.0031, 0.0855], ["Ge", 0.2495, 0.2471, 0.0863], ["Ge", 0.0012, 0.5015, 0.0848], ["Ge", 0.2418, 0.7529, 0.0868], ["Ge", 0.4999, 0.0021, 0.0824], ["Ge", 0.7436, 0.2556, 0.0848], ["Ge", 0.499, 0.5047, 0.088], ["Ge", 0.7443, 0.7523, 0.0848], ["Ge", 0.1286, 0.3723, 0.0434], ["Ge", 0.3631, 0.1228, 0.0394], ["Ge", 0.1256, 0.8806, 0.042], ["Ge", 0.3702, 0.627, 0.048], ["Ge", 0.6126, 0.3821, 0.0424], ["Ge", 0.8709, 0.1306, 0.0435], ["Ge", 0.6186, 0.8702, 0.0372], ["Ge", 0.872, 0.6274, 0.0434], ["Ge", 0.026, 0.2221, 0.0031], ["Ge", 0.2407, 0.9951, 0.9925], ["Ge", 0.9697, 0.7838, 0.0037], ["Ge", 0.2799, 0.4779, 0.0048], ["Ge", 0.4589, 0.284, 0.0016], ["Ge", 0.7643, 0.9922, 0.9997], ["Ge", 0.4522, 0.7711, 0.0009], ["Ge", 0.7409, 0.5079, 0.0017], ["O", 0.395, 0.2466, 0.7531], ["O", 0.368, 0.8667, 0.5378], ["O", 0.5375, 0.6597, 0.5274], ["O", 0.8881, 0.8102, 0.4614], ["Sc", 0.2824, 0.9655, 0.8074], ["Si", 0.9116, 0.382, 0.9405], ["O", 0.7818, 0.9857, 0.8595], ["O", 0.9667, 0.1073, 0.7354], ["O", 0.4382, 0.6685, 0.9618], ["O", 0.7878, 0.6885, 0.6898], ["O", 0.7559, 0.6643, 0.8264], ["O", 0.5744, 0.6318, 0.9007], ["Si", 0.4386, 0.6627, 0.9122], ["O", 0.0057, 0.0227, 0.894], ["O", 0.6758, 0.6199, 0.9731], ["O", 0.0655, 0.2895, 0.5902], ["O", 0.1513, 0.5027, 0.5958], ["O", 0.8602, 0.4129, 0.7781], ["Si", 0.1967, 0.558, 0.6385], ["O", 0.6464, 0.2166, 0.5691], ["O", 0.8179, 0.4617, 0.7002], ["Sc", 0.224, 0.2615, 0.846], ["O", 0.0403, 0.0622, 0.598], ["O", 0.0001, 0.5645, 0.7361], ["Si", 0.1482, 0.0337, 0.8983], ["O", 0.5319, 0.0072, 0.5755], ["Sc", 0.4687, 0.8081, 0.4931], ["O", 0.9094, 0.8628, 0.5412], ["O", 0.2187, 0.9736, 0.939], ["O", 0.6166, 0.8735, 0.8145], ["Sc", 0.3809, 0.9539, 0.8951], ["Si", 0.5362, 0.809, 0.7809], ["O", 0.107, 0.4575, 0.7924], ["O", 0.2456, 0.6396, 0.8371], ["Si", 0.0507, 0.835, 0.7749], ["O", 0.4249, 0.7255, 0.6919], ["Si", 0.161, 0.3797, 0.5713], ["Si", 0.8239, 0.0762, 0.7363], ["O", 0.6451, 0.0914, 0.6392], ["O", 0.0922, 0.6024, 0.6657], ["O", 0.7978, 0.397, 0.97], ["O", 0.4464, 0.5691, 0.8107], ["Si", 0.2466, 0.8181, 0.629], ["O", 0.6751, 0.2365, 0.9028], ["Sc", 0.3241, 0.8548, 0.7208], ["O", 0.5024, 0.4355, 0.5382], ["Si", 0.6903, 0.6713, 0.9265], ["Sc", 0.8522, 0.9064, 0.9077], ["O", 0.7981, 0.008, 0.7786], ["O", 0.2446, 0.6199, 0.7608], ["O", 0.139, 0.6289, 0.9031], ["Sc", 0.8035, 0.8561, 0.8161], ["Sc", 0.2202, 0.7515, 0.5403], ["O", 0.097, 0.7923, 0.5011], ["Si", 0.7409, 0.5554, 0.6742], ["O", 0.1883, 0.581, 0.9791], ["O", 0.0015, 0.9981, 0.4825], ["O", 0.3807, 0.9018, 0.9864], ["O", 0.6967, 0.2593, 0.4787], ["O", 0.2785, 0.677, 0.625], ["O", 0.5389, 0.1978, 0.9661], ["Sc", 0.7192, 0.2896, 0.7841], ["O", 0.149, 0.4102, 0.5236], ["O", 0.945, 0.7719, 0.6343], ["O", 0.6481, 0.8541, 0.6579], ["Si", 0.3239, 0.1945, 0.597], ["Sc", 0.9882, 0.397, 0.8292], ["O", 0.3938, 0.8554, 0.4342], ["O", 0.3546, 0.5531, 0.9], ["O", 0.9968, 0.4925, 0.9481], ["O", 0.6031, 0.6891, 0.7664], ["O", 0.3376, 0.3753, 0.4464], ["O", 0.7285, 0.0614, 0.9528], ["Si", 0.9724, 0.8622, 0.4988], ["O", 0.3927, 0.7821, 0.7919], ["O", 0.1202, 0.5471, 0.4535], ["O", 0.2965, 0.4784, 0.6591], ["O", 0.7143, 0.81, 0.9288], ["O", 0.7977, 0.6017, 0.9055], ["O", 0.3181, 0.0816, 0.5655], ["Sc", 0.2526, 0.5007, 0.4916], ["O", 0.7881, 0.0039, 0.6954], ["Si", 0.2881, 0.1518, 0.7517], ["Si", 0.7534, 0.3102, 0.8706], ["O", 0.2381, 0.1352, 0.7981], ["O", 0.6905, 0.4122, 0.8459], ["Si", 0.4577, 0.5594, 0.5568], ["Si", 0.0848, 0.6036, 0.946], ["O", 0.2146, 0.9509, 0.8645], ["Sc", 0.5956, 0.7482, 0.7051], ["Sc", 0.9776, 0.7109, 0.6898], ["Sc", 0.6151, 0.5448, 0.8085], ["O", 0.8056, 0.2213, 0.836], ["O", 0.9029, 0.3824, 0.4487], ["O", 0.1881, 0.8663, 0.7671], ["O", 0.8838, 0.9016, 0.981], ["Sc", 0.5975, 0.0396, 0.8393], ["O", 0.4918, 0.5863, 0.6016], ["O", 0.653, 0.7112, 0.467], ["O", 0.5424, 0.9611, 0.4777], ["O", 0.3623, 0.8954, 0.6152], ["O", 0.0495, 0.7008, 0.7937], ["O", 0.8063, 0.9389, 0.6161], ["O", 0.2256, 0.1707, 0.6309], ["Sc", 0.6507, 0.3447, 0.5305], ["O", 0.1757, 0.423, 0.8687], ["O", 0.5436, 0.0484, 0.9034], ["O", 0.9796, 0.8279, 0.7332], ["O", 0.9521, 0.5499, 0.8518], ["O", 0.5723, 0.1848, 0.8056], ["O", 0.0059, 0.3366, 0.7221], ["O", 0.0196, 0.1921, 0.6633], ["O", 0.21, 0.8542, 0.6737], ["O", 0.7612, 0.5711, 0.6265], ["Sc", 0.9735, 0.9086, 0.5954], ["Si", 0.4726, 0.287, 0.7927], ["O", 0.507, 0.538, 0.4643], ["Si", 0.1045, 0.5843, 0.7723], ["O", 0.4038, 0.7881, 0.8947], ["O", 0.4299, 0.9926, 0.839], ["O", 0.5685, 0.389, 0.7775], ["Si", 0.0843, 0.1765, 0.6206], ["O", 0.2138, 0.1588, 0.8947], ["O", 0.1825, 0.1898, 0.7219], ["O", 0.015, 0.7242, 0.9576], ["Si", 0.7216, 0.9786, 0.6531], ["Si", 0.3347, 0.6458, 0.7994], ["O", 0.8721, 0.3568, 0.8945], ["O", 0.2911, 0.317, 0.5747], ["O", 0.8936, 0.7816, 0.8686], ["O", 0.3049, 0.6997, 0.4782], ["O", 0.3222, 0.589, 0.5419], ["O", 0.3365, 0.0203, 0.7431], ["O", 0.3864, 0.3123, 0.8296], ["O", 0.1553, 0.1579, 0.4477], ["Si", 0.5759, 0.1302, 0.5987], ["Si", 0.3958, 0.9644, 0.5741], ["O", 0.9886, 0.9213, 0.8081], ["O", 0.9799, 0.2639, 0.9548], ["O", 0.7154, 0.5018, 0.5046], ["Sc", 0.4356, 0.5795, 0.6583], ["Sc", 0.9386, 0.086, 0.8332], ["Si", 0.9198, 0.4413, 0.7343], ["Si", 0.8541, 0.6428, 0.8618], ["Si", 0.2287, 0.5523, 0.8753], ["Sc", 0.7772, 0.749, 0.628], ["O", 0.6014, 0.5634, 0.6853], ["O", 0.5229, 0.8804, 0.7392], ["O", 0.0427, 0.225, 0.8338], ["O", 0.7571, 0.201, 0.7371], ["Si", 0.6187, 0.1363, 0.9314], ["O", 0.1194, 0.1053, 0.994], ["O", 0.4562, 0.1966, 0.6142], ["Si", 0.6156, 0.5897, 0.4924], ["Si", 0.0446, 0.2043, 0.7111], ["O", 0.1552, 0.8313, 0.5899]]}, "definitions": "The barrier for holes is the channel's valence edge less the insulator's, and that for electrons is the insulator's conduction edge less the channel's. By our own rule, the glass's valence edge passes over one filled level for every 20 anions, which in oxides usually puts it 0.2 to 0.7 eV under the highest, and with nitrogen can put it further. Its conduction edge passes over up to as many empty levels that are spread over fewer than ten atoms.", "run_times": ["r²SCAN and HSE06 on the channel's crystal in our DFT code (8 atoms): 44 s on 16 vCPUs (Intel Xeon).", "melt, quench and vibrations of the glass with PET-MAD, 6 runs (112 atoms): 978 to 3,005 s each on 4 vCPUs (AMD EPYC, Intel Xeon).", "r²SCAN relaxation of the glass in our DFT code, 6 runs (112 atoms): 117 to 459 s each on 16 vCPUs (AMD EPYC).", "levels of the glass in our DFT code, once with HSE06 and twice with dielectric-dependent PBE0, 6 runs (112 atoms): 226 to 379 s each on 16 vCPUs (AMD EPYC, Intel Xeon).", "melt and quench of the insulator on the channel with PET-MAD, 10 runs (244 atoms): 617 to 1,587 s each on 16 vCPUs (AMD EPYC, Intel Xeon).", "r²SCAN relaxation of the stack in our DFT code, 10 runs (244 atoms): 232 to 1,167 s each on 16 vCPUs (AMD EPYC, Intel Xeon)."]}